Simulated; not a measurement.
{"formula": "Ba2Pt3ZnGa4", "space_group": "P-4m2", "property": "electric field gradients and quadrupole couplings", "method": {"name": "r²SCAN", "program": "dft", "known_error": "These runs use's own PAW data, which differ from the ground state's."}, "notes": ["The gradients are for atoms at rest. Vzz is the tensor's principal value of largest size. A coupling is the size of eQVzz/h, for the isotope's tabulated quadrupole moment Q (Stone, IAEA, INDC(NDS)-0833, 2021). A site's number counts its element's sites in the structure's order.", "Spin–orbit coupling is left out, which can move the gradients at and beside Pt. In our tests it moved some heavy elements' by next to nothing, and Bi's in Bi₂Se₃ by over half."], "caution": "Some of these results are doubtful; see the notes after them.", "values": {"sites": {"Ba": {"Vzz_1e21_V_per_m2": 2.21, "asymmetry": 0.11, "isotope": "137Ba", "quadrupole_coupling_size_MHz": 12.6, "highest_NQR_line_MHz": 6.31}, "Pt1": {"Vzz_1e21_V_per_m2": 18.4, "asymmetry": 0.0, "Vzz_axis": "along c"}, "Pt2": {"Vzz_1e21_V_per_m2": -10.1, "asymmetry": 0.08, "Vzz_axis": "along c (towards a neighbouring Ga)"}, "Zn": {"Vzz_1e21_V_per_m2": 0.52, "asymmetry": 0.0, "isotope": "67Zn", "quadrupole_coupling_size_MHz": 1.54, "highest_NQR_line_MHz": 0.463}, "Ga1": {"Vzz_1e21_V_per_m2": null}, "Ga2": {"Vzz_1e21_V_per_m2": -0.93, "asymmetry": 0.0, "isotope": "69Ga", "quadrupole_coupling_size_MHz": 3.85, "highest_NQR_line_MHz": 1.93}, "Ga3": {"Vzz_1e21_V_per_m2": -1.21, "asymmetry": 0.36, "isotope": "69Ga", "quadrupole_coupling_size_MHz": 5.01, "highest_NQR_line_MHz": 2.56}}}, "structure": {"cell": {"a": 4.496, "c": 10.497}, "sites": [["Ba", "2g", 0, 0.5, 0.2487], ["Pt", "1a", 0, 0, 0], ["Pt", "2g", 0, 0.5, 0.6223], ["Zn", "1b", 0.5, 0.5, 0], ["Ga", "1c", 0.5, 0.5, 0.5], ["Ga", "1d", 0, 0, 0.5], ["Ga", "2g", 0, 0.5, 0.8761]], "relaxed_in": "r²SCAN", "starting_structure": "a calculated one from the Alexandria database"}, "ground_state": {"method": "r²SCAN", "program": "dft", "energy_above_hull_meV_per_atom": 43, "magnetic_order": "none"}, "notes_on_the_results": {"notes": ["In 10²¹ V/m², Vzz comes out as +0.06 (asymmetry 0.00) at Ga1. That isn't given as a value, since it changes much with the k-points.", "By Löwdin's projections in the DFT code, Pt1's d orbitals hold 9.09 electrons, and dxy + dx²−y² − (dxz + dyz)/2 − dz² is −0.02, with z along the axis of Vzz; Pt2's d orbitals hold 9.04 electrons, and dxy + dx²−y² − (dxz + dyz)/2 − dz² is −0.02, with z along the axis of Vzz. These counts move charge from anions to cations, so they compare only between sites with like neighbours, and to about 0.03 electron. A positive imbalance makes Vzz more positive, but uneven p orbitals, which aren't counted, often outweigh it.", "The gradient at Pt1 and Pt2 is what is left of large parts that cancel.", "At Ba, Zn, Ga2 and Ga3, a coarser mesh of k-points may change the gradient by up to a quarter, or by 0.04 × 10²¹ V/m² where it is small.", "We haven't compared a gradient at Pt1 and Pt2 with measurement, so the known error doesn't cover it."]}, "run_times": {"this_property": ["r²SCAN single point with electric field gradients (10 atoms, 1,960 k-points): 2.8 min on 4 vCPUs (Intel Xeon).", "r²SCAN single point with electric field gradients on a coarser k-mesh as a check (10 atoms, 864 k-points): 98 s on 4 vCPUs (Intel Xeon).", "r²SCAN single point (10 atoms, 432 k-points): 36 s on 4 vCPUs (AMD EPYC).", "Together these used 20 vCPU-minutes."]}}